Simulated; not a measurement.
{"subject": "A step of wet etching: the Si–Si bond of SiH(OH)–Si on an edge of a ten-atom cage cut from silicon and capped with H, as on a (100) face, attacked in water by HF₂⁻, with 3 further water molecules", "context": "The cluster is a free molecule that stands for one site of silicon, with no lattice to hold it. The etchant is met in buffered and dilute HF. Clusters and etchants are crossed systematically, so this needn't be a workable etch, and one step's rate isn't a film's etch rate.", "cluster_smiles": "O[SiH:1]1[SiH]2[SiH2][SiH]3[SiH2][SiH]([SiH2]2)[SiH2][SiH:2]1[SiH2]3", "etchant_smiles": "[F-:3].F", "numbered_atoms": "1 is the centre, 2 leaves it, and 3 or an atom like it attacks. Protons on N, O, S and halogens are free to move, so the names are of the starting forms.", "total_charge": -1, "method": {"search": "A learned potential (OrbMol-v2), with a correction for the solvent that we fitted to DFT, searched at random for the complexes, intermediates and saddles, with protons passing directly or by way of the other molecules. It kept only paths on which the named etchant breaks the named bond, though a water may bind the centre too, and which leave the cluster's other bonds whole. So an attack by another of the molecules, on another bond or on a capping group may be faster. Most of that search ran on a quicker network that we taught to copy the potential, which then refined the lowest. All structures are closed shells, so no path by way of radicals, or of the solid's own electrons and holes, was searched.", "structures_and_vibrations": "B3LYP-D4 in PySCF, in a C-PCM continuum of water with SMD's radii (but at least 2 Å for metals), then converged the lowest candidates, followed each saddle downhill to both its ends by relaxations in short steps, and gave the vibrations, by differences of its forces. Its basis is def2-SVP on H to F, and def2-TZVP on heavier atoms without the main groups' f functions, with diffuse functions on N, chalcogens and halogens. Every structure, vibration and energy here is from DFT or beyond. ", "energies": "Final energies are single points by PySCF, in the def2-TZVPD basis with density fitting, in SMD's continuum of water at 25 °C, with SMD18's radii for Br and I and at least 2 Å for each metal. Elements past Kr have def2's scalar-relativistic core potentials, and there is no other relativity, no spin–orbit coupling and no counterpoise correction. The second continuum is C-PCM, with 1.2 times the van der Waals radii (1.32 Å for H, and at least 2.4 Å for metals) and no surface tensions. The values in a vacuum are on the same structures. There most ions with two or more negative charges don't bind their last electrons, which only the basis holds in. CCSD(T) is a composite estimate of its basis limit in a vacuum, with ωB97M-V's solvation energy added: Hartree–Fock in quadruple zeta, MP2's correlation extrapolated from triple and quadruple zeta (both by PySCF), and Psi4's DLPNO-CCSD(T) less its local MP2 in triple zeta, with its normal cut-offs, but for a tight one on pairs and looser ones on triples. The bases are jun-cc-pV(n+d)Z for H, B to F and Al to Cl, cc-pwCVnZ for the d block, and aug-cc-pwCVnZ less its highest diffuse shell for the heavier p block, with core potentials from Cu on. The d block's outer cores and the heavier p block's d shells are correlated, and other cores are frozen. On 14 small reactions of ours, the local approximation was 0.014 eV (0.6% of their mean size) from canonical CCSD(T) on average, and at most 0.04 eV (3%), and bound every complex a little too weakly.", "charges_and_bond_orders": "Charges, Wiberg's bond orders (both in intrinsic atomic orbitals) and frontier levels are ωB97M-V's in SMD. Atoms are numbered by their lines in that point's own structure, and angles are in degrees.", "free_energies": "A free energy adds to each method's energy the zero-point and thermal terms of a rigid rotor and harmonic oscillator, with Grimme's free-rotor entropy for soft modes, at 1 mol/L. Each state is the lowest arrangement that was found for it, with no symmetry number or entropy of conformers, so values are for one bond. Changes of conformer and of hydrogen bonds, the moves of protons away from an intermediate's centre or within the reactants' and products' complexes, and a metal's uptake of water are all taken to be fast.", "barriers_and_rates": "The barrier is the largest rise in free energy along the path, from the separate reactants, their complex, or any intermediate that is reached before that rise's top. B3LYP-D4, with estimated thermal terms, judges which minima off the path are so reached. But where such a minimum seemed deep enough to raise the barrier, and its way in lay within about 30 kJ/mol of that top, ωB97M-V at 25 °C settles it for all methods. Every method's barrier is along the path that is lowest by ωB97M-V, which needn't be its own lowest. Rates are Eyring's, with no tunnelling or recrossing. The continuum is that of pure water at 25 °C at every temperature, which is a rough stand-in for a hot or concentrated bath, and its own entropy is counted in the energy. Bringing molecules together costs a gas's entropy here, so a barrier from the separate reactants probably grows too fast with temperature, by roughly 15 kJ/mol in 100 K, and these rates give no reliable activation energy."}, "known_errors": "These calculations missed their check against measurements, in every method. On 31 measured rates of molecules in water, ωB97M-V's barriers are 13 kJ/mol (17%) off on average, which is over a hundredfold in rate. It orders 49 of 53 clearly different pairs of molecules' rates rightly, but its differences are about as far off as the measured ones are large. Against 19 etch rates of Si, Ge and their compounds, each taken as one site's barrier, it's 27 kJ/mol (30%) off, and orders only 16 of 21 clear pairs rightly, so it doesn't predict selectivities. Its 22 activation energies are 30 kJ/mol (51%) too low on average. No molecule tested an oxidation, fluoride's attack on Si, or any bond of Si or Ge but Si–O, and nothing tested HfO₂, ZrO₂, a low-k film or any III–V compound but AlN. For Si–Si and Si–H bonds, ωB97M-V's barriers are 4 kJ/mol (5%) off on average against five etch rates of silicon, in baths with no oxidant. In our own tests, three new searches in place of the one, with an earlier and less thorough way of following them up, moved 102 barriers by 4 kJ/mol (6%) on average, 13 of them by over 10, and by at most 26. Converging and vibrating the structures again in a triple-zeta basis on every atom moved 21 smaller cases' barriers by 1.2 kJ/mol (1.4%) on average, and by at most 4. The forces leave out the grid's response. Adding it, on a finer grid, moved 34 structures' free energies by 0.3 kJ/mol on average (0.4% of a typical barrier), and by at most 3.", "separate_reactants": {"about": "The zero of every level is the cluster alone at 1 mol/L, and the etchant together with its waters at 1 mol/L, each in the continuum. The etchant's waters are arranged as in a further search, for forms with fewer hydrogen bonds, whose softer vibrations lower the free energy. ", "cluster": {"centre": "Si2", "centre's_charge": 0.74, "centre's_neighbours": [{"atoms": "Si2–Si10", "group": "SiH(Si)(Si), which leaves", "length_ang": 2.351, "bond_order": 0.94, "charge": -0.02}, {"atoms": "Si2–O1", "group": "OH", "length_ang": 1.675, "bond_order": 0.75, "charge": -0.9, "hydrogen_bonds_accepted": 0, "angle_from_the_leaving_atom": 111}, {"atoms": "Si2–Si3", "group": "SiH(Si)(Si)", "length_ang": 2.344, "bond_order": 0.97, "charge": 0.01, "angle_from_the_leaving_atom": 110}, {"atoms": "Si2–H13", "group": "H", "length_ang": 1.492, "bond_order": 0.9, "charge": -0.15, "angle_from_the_leaving_atom": 109}], "highest_filled_eV": -9.195, "lowest_empty_eV": 0.374}, "etchant_with_its_waters": {"molecules": "HF₂⁻ + 3 H₂O", "highest_filled_eV": -11.33, "imaginary_modes_counted_as_real_per_cm": ["52i"]}}, "mechanism": "associative: the centre takes a new group, and the bond breaks afterwards", "lowest_path_found": [{"point": "the reactants' complex", "molecules": "Si₁₀H₁₆O + HF₂⁻ + 3 H₂O", "free_energy_at_25_C_kJ_per_mol": {"ωB97M-V": 27.8, "PBE0-D3(BJ)": 20.1, "r²SCAN-D4": 18.7, "LC-ωPBE-D3(BJ)": 27.8, "ωB97M-V in C-PCM": 26.2}, "energy_without_thermal_terms_by_ωB97M-V_kJ_per_mol": -42.4, "centre": "Si2", "centre's_charge": 0.73, "centre's_neighbours": [{"atoms": "Si2–Si10", "group": "SiH(Si)(Si), which leaves", "length_ang": 2.353, "bond_order": 0.94, "charge": -0.01}, {"atoms": "Si2–O1", "group": "OH", "length_ang": 1.665, "bond_order": 0.76, "charge": -0.89, "hydrogen_bonds_accepted": 1, "angle_from_the_leaving_atom": 112}, {"atoms": "Si2–Si3", "group": "SiH(Si)(Si)", "length_ang": 2.353, "bond_order": 0.94, "charge": -0.03, "angle_from_the_leaving_atom": 109}, {"atoms": "Si2–H18", "group": "H", "length_ang": 1.487, "bond_order": 0.93, "charge": -0.13, "angle_from_the_leaving_atom": 109}]}, {"point": "saddle 1", "what": "Between the two ends of its descents, Si2–F12 forms, H33 moves from F12 to O14 and H34 moves from O14 to F13.", "unstable_mode_per_cm": "130i", "that_mode_mostly_changes": ["Si2–F12", "F13–H34", "O14–H34", "F12–H33"], "free_energy_at_25_C_kJ_per_mol": {"ωB97M-V": 60.8, "PBE0-D3(BJ)": 65.6, "r²SCAN-D4": 51.9, "LC-ωPBE-D3(BJ)": 70.3, "ωB97M-V in C-PCM": 57.5}, "energy_without_thermal_terms_by_ωB97M-V_kJ_per_mol": -19.1, "centre": "Si2", "centre's_charge": 0.79, "centre's_neighbours": [{"atoms": "Si2–Si10", "group": "SiH(Si)(Si), which leaves", "length_ang": 2.345, "bond_order": 0.94, "charge": 0.02}, {"atoms": "Si2–O1", "group": "OH", "length_ang": 1.685, "bond_order": 0.73, "charge": -0.88, "hydrogen_bonds_accepted": 1, "angle_from_the_leaving_atom": 122}, {"atoms": "Si2–Si3", "group": "SiH(Si)(Si)", "length_ang": 2.35, "bond_order": 0.93, "charge": 0.0, "angle_from_the_leaving_atom": 111}, {"atoms": "Si2–F12", "group": "F", "length_ang": 2.177, "bond_order": 0.19, "charge": -0.67, "hydrogen_bonds_accepted": 1, "angle_from_the_leaving_atom": 84}, {"atoms": "Si2–H18", "group": "H", "length_ang": 1.524, "bond_order": 0.82, "charge": -0.24, "angle_from_the_leaving_atom": 99}], "other_changing_bonds": [{"atoms": "F12–H33", "length_ang": 1.46, "bond_order": 0.18}, {"atoms": "F13–H34", "length_ang": 1.163, "bond_order": 0.39}, {"atoms": "O14–H33", "length_ang": 1.028, "bond_order": 0.65}, {"atoms": "O14–H34", "length_ang": 1.186, "bond_order": 0.44}]}, {"point": "intermediate 1", "what": "an adduct", "molecules": "Si₁₀H₁₆OF⁻ + HF + 3 H₂O", "free_energy_at_25_C_kJ_per_mol": {"ωB97M-V": 44.4, "PBE0-D3(BJ)": 49.3, "r²SCAN-D4": 37.9, "LC-ωPBE-D3(BJ)": 55.8, "ωB97M-V in C-PCM": 42.3}, "energy_without_thermal_terms_by_ωB97M-V_kJ_per_mol": -35.7, "centre": "Si2", "centre's_charge": 0.85, "centre's_neighbours": [{"atoms": "Si2–Si10", "group": "SiH(Si)(Si), which leaves", "length_ang": 2.359, "bond_order": 0.91, "charge": -0.01}, {"atoms": "Si2–O1", "group": "OH", "length_ang": 1.719, "bond_order": 0.66, "charge": -0.85, "hydrogen_bonds_accepted": 1, "angle_from_the_leaving_atom": 125}, {"atoms": "Si2–Si3", "group": "SiH(Si)(Si)", "length_ang": 2.359, "bond_order": 0.91, "charge": -0.01, "angle_from_the_leaving_atom": 110}, {"atoms": "Si2–F13", "group": "F", "length_ang": 1.873, "bond_order": 0.32, "charge": -0.62, "hydrogen_bonds_accepted": 2, "angle_from_the_leaving_atom": 89}, {"atoms": "Si2–H18", "group": "H", "length_ang": 1.547, "bond_order": 0.78, "charge": -0.27, "angle_from_the_leaving_atom": 94}]}, {"point": "saddle 2", "what": "Between the two ends of its descents, Si2–Si10 breaks.", "unstable_mode_per_cm": "28i", "that_mode_mostly_changes": ["Si2–Si10"], "free_energy_at_25_C_kJ_per_mol": {"ωB97M-V": 61.1, "PBE0-D3(BJ)": 67.8, "r²SCAN-D4": 57.5, "LC-ωPBE-D3(BJ)": 92.0, "ωB97M-V in C-PCM": 54.0}, "energy_without_thermal_terms_by_ωB97M-V_kJ_per_mol": -10.8, "centre": "Si2", "centre's_charge": 1.29, "centre's_neighbours": [{"atoms": "Si2–Si10", "group": "SiH(Si)(Si), which leaves", "length_ang": 3.775, "bond_order": 0.06, "charge": -0.41}, {"atoms": "Si2–O1", "group": "OH", "length_ang": 1.656, "bond_order": 0.73, "charge": -0.89, "hydrogen_bonds_accepted": 1, "angle_from_the_leaving_atom": 60}, {"atoms": "Si2–Si3", "group": "SiH(Si)(Si)", "length_ang": 2.349, "bond_order": 0.92, "charge": -0.06, "angle_from_the_leaving_atom": 84}, {"atoms": "Si2–F12", "group": "F", "length_ang": 1.641, "bond_order": 0.6, "charge": -0.58, "hydrogen_bonds_accepted": 1, "angle_from_the_leaving_atom": 162}, {"atoms": "Si2–H18", "group": "H", "length_ang": 1.483, "bond_order": 0.87, "charge": -0.18, "angle_from_the_leaving_atom": 83}]}, {"point": "intermediate 2", "what": "an intermediate with the bond broken and a new group on the centre", "molecules": "Si₁₀H₁₆OF⁻ + HF + 3 H₂O", "free_energy_at_25_C_kJ_per_mol": {"ωB97M-V": 45.7, "PBE0-D3(BJ)": 49.0, "r²SCAN-D4": 39.2, "LC-ωPBE-D3(BJ)": 76.0, "ωB97M-V in C-PCM": 40.4}, "energy_without_thermal_terms_by_ωB97M-V_kJ_per_mol": -22.4, "centre": "Si2", "centre's_charge": 1.29, "centre's_neighbours": [{"atoms": "Si2–Si10", "group": "SiH(Si)(Si), which leaves", "length_ang": 4.237, "bond_order": 0, "charge": -0.38}, {"atoms": "Si2–O1", "group": "OH", "length_ang": 1.639, "bond_order": 0.79, "charge": -0.89, "hydrogen_bonds_accepted": 1, "angle_from_the_leaving_atom": 42}, {"atoms": "Si2–Si3", "group": "SiH(Si)(Si)", "length_ang": 2.344, "bond_order": 0.93, "charge": -0.06, "angle_from_the_leaving_atom": 77}, {"atoms": "Si2–F12", "group": "F", "length_ang": 1.638, "bond_order": 0.6, "charge": -0.6, "hydrogen_bonds_accepted": 0, "angle_from_the_leaving_atom": 107}, {"atoms": "Si2–H18", "group": "H", "length_ang": 1.482, "bond_order": 0.89, "charge": -0.18, "angle_from_the_leaving_atom": 142}], "imaginary_modes_counted_as_real_per_cm": ["23i"]}, {"point": "saddle 3", "what": "Between the two ends of its descents, H33 moves from O1 to Si10.", "unstable_mode_per_cm": "932i", "that_mode_mostly_changes": ["O1–H33", "Si10–H33"], "free_energy_at_25_C_kJ_per_mol": {"ωB97M-V": 59.1, "PBE0-D3(BJ)": 57.9, "r²SCAN-D4": 40.7, "LC-ωPBE-D3(BJ)": 80.0, "ωB97M-V in C-PCM": 50.9}, "energy_without_thermal_terms_by_ωB97M-V_kJ_per_mol": -2.4, "centre": "Si2", "centre's_charge": 1.29, "centre's_neighbours": [{"atoms": "Si2–Si10", "group": "SiH(Si)(Si), which leaves", "length_ang": 4.164, "bond_order": 0, "charge": -0.21}, {"atoms": "Si2–O1", "group": "OH", "length_ang": 1.618, "bond_order": 0.85, "charge": -0.94, "hydrogen_bonds_accepted": 2, "angle_from_the_leaving_atom": 39}, {"atoms": "Si2–Si3", "group": "SiH(Si)(Si)", "length_ang": 2.352, "bond_order": 0.91, "charge": -0.07, "angle_from_the_leaving_atom": 81}, {"atoms": "Si2–F12", "group": "F", "length_ang": 1.643, "bond_order": 0.59, "charge": -0.6, "hydrogen_bonds_accepted": 0, "angle_from_the_leaving_atom": 102}, {"atoms": "Si2–H18", "group": "H", "length_ang": 1.487, "bond_order": 0.88, "charge": -0.19, "angle_from_the_leaving_atom": 146}], "other_changing_bonds": [{"atoms": "O1–H33", "length_ang": 1.248, "bond_order": 0.38}, {"atoms": "Si10–H33", "length_ang": 1.845, "bond_order": 0.53}]}, {"point": "the products' complex", "molecules": "Si₁₀H₁₇OF₂⁻ + 3 H₂O", "free_energy_at_25_C_kJ_per_mol": {"ωB97M-V": -80.6, "PBE0-D3(BJ)": -42.4, "r²SCAN-D4": -67.7, "LC-ωPBE-D3(BJ)": -51.5, "ωB97M-V in C-PCM": -80.2}, "energy_without_thermal_terms_by_ωB97M-V_kJ_per_mol": -157.3, "centre": "Si2", "centre's_charge": 1.34, "centre's_neighbours": [{"atoms": "Si2–Si10", "group": "SiH₂(Si)(Si), which leaves", "length_ang": 4.636, "bond_order": 0, "charge": 0.23}, {"atoms": "Si2–O1", "group": "OH", "length_ang": 1.698, "bond_order": 0.68, "charge": -0.87, "hydrogen_bonds_accepted": 1}, {"atoms": "Si2–Si3", "group": "SiH(Si)(Si)", "length_ang": 2.347, "bond_order": 0.88, "charge": -0.05}, {"atoms": "Si2–F12", "group": "F", "length_ang": 1.774, "bond_order": 0.42, "charge": -0.64, "hydrogen_bonds_accepted": 0}, {"atoms": "Si2–F13", "group": "F", "length_ang": 1.758, "bond_order": 0.44, "charge": -0.64, "hydrogen_bonds_accepted": 1}, {"atoms": "Si2–H18", "group": "H", "length_ang": 1.485, "bond_order": 0.86, "charge": -0.22}]}], "barrier": {"at_25_C_kJ_per_mol": {"ωB97M-V": 61.1, "PBE0-D3(BJ)": 67.8, "r²SCAN-D4": 57.5, "LC-ωPBE-D3(BJ)": 92.0, "ωB97M-V in C-PCM": 57.5}, "range_over_the_methods_kJ_per_mol": 34.5, "that_range_as_percent_of_ωB97M-V's_barrier": 57, "by_ωB97M-V_it_runs": "from the separate reactants to saddle 2", "its_parts_by_ωB97M-V_kJ_per_mol": {"energy_in_a_vacuum": -122.5, "the_continuum": 111.7, "zero_point_energy": 9.9, "thermal_enthalpy": -5.5, "minus_T_times_entropy": 67.4}, "the_same_rise_by_the_structures'_B3LYP-D4_kJ_per_mol": 84.2}, "rates": [{"celsius": 25, "barrier_by_ωB97M-V_kJ_per_mol": 61.1, "log10_of_the_rate_per_second_with_1_mol_per_L_of_etchant": {"ωB97M-V": 2.1, "PBE0-D3(BJ)": 0.9, "r²SCAN-D4": 2.7, "LC-ωPBE-D3(BJ)": -3.3, "ωB97M-V in C-PCM": 2.7}, "log10_of_the_dilute_rate_constant_from_the_separate_reactants_by_ωB97M-V_L_per_mol_s": 2.1}, {"celsius": 80, "barrier_by_ωB97M-V_kJ_per_mol": 74.2, "log10_of_the_rate_per_second_with_1_mol_per_L_of_etchant": {"ωB97M-V": 1.9, "PBE0-D3(BJ)": 1.0, "r²SCAN-D4": 2.6, "LC-ωPBE-D3(BJ)": -2.6, "ωB97M-V in C-PCM": 2.4}}], "net_reaction": {"about": "That bond's reaction with the neutral reagent, between separate molecules in the continuum with no explicit water, each at 1 mol/L but for water, which is pure. Against eight measured equilibria, ωB97M-V's net reactions are 28 kJ/mol (109%) too favourable for the four in which HF replaces a borate's OH, and 6 (47%) off on average for the rest. Against the NBS tables (Wagman et al., J. Phys. Chem. Ref. Data 11, Suppl. 2, 1982), ωB97M-V in SMD hydrates a lone HF 14 kJ/mol (43%) too weakly, and a water 4 kJ/mol (16%) too strongly, which by itself makes the side with HF too high.", "smiles": "F + O[SiH]1[SiH]2[SiH2][SiH]3[SiH2][SiH]([SiH2]2)[SiH2][SiH]1[SiH2]3 >> O[SiH](F)[SiH]1[SiH2][SiH]2[SiH2][SiH2][SiH2][SiH]([SiH2]2)[SiH2]1", "free_energy_at_25_C_kJ_per_mol": {"ωB97M-V": -93.8, "PBE0-D3(BJ)": -69.3, "r²SCAN-D4": -87.3, "LC-ωPBE-D3(BJ)": -76.8, "CCSD(T)": -83.5, "ωB97M-V in C-PCM": -92.9}, "energy_without_thermal_terms_by_ωB97M-V_kJ_per_mol": -127.0}, "starts_in_the_search": 9327, "doubts": ["Some of these results are doubtful; see the notes after them."], "series": ["A bond on an edge of a ten-atom cage cut from silicon and capped with H, as on a (100) face, in which what changes is the centre's groups", "SiH(OH)–Si on an edge of a ten-atom cage cut from silicon and capped with H, as on a (100) face with each etchant"], "structures_ang": {"the separate cluster": ["O -1.976 -3.058 0.695", "Si -0.884 -2.355 -0.363", "Si 1.015 -1.841 0.912", "Si 2.613 -0.806 -0.463", "Si 1.733 1.164 -1.385", "Si 1.101 2.618 0.346", "Si -0.516 1.591 1.704", "Si 0.389 -0.368 2.629", "Si -2.395 1.059 0.401", "Si -1.772 -0.402 -1.326", "Si -0.151 0.630 -2.676", "H -2.850 -3.300 0.350", "H -0.534 -3.320 -1.445", "H 1.585 -3.091 1.494", "H 3.022 -1.736 -1.552", "H 3.824 -0.490 0.345", "H 2.763 1.818 -2.243", "H 0.550 3.876 -0.231", "H 2.293 2.974 1.164", "H -0.912 2.523 2.800", "H 1.577 -0.027 3.460", "H -0.615 -1.022 3.514", "H -2.979 2.306 -0.166", "H -3.434 0.418 1.254", "H -2.968 -0.747 -2.151", "H -0.719 1.867 -3.280", "H 0.240 -0.282 -3.787"], "the reactants' complex": ["O -2.093 -1.534 -0.520", "Si -1.431 -0.585 0.677", "Si -0.378 1.333 -0.188", "Si 1.522 0.756 -1.438", "Si 3.027 -0.436 -0.088", "Si 3.690 0.927 1.704", "Si 1.812 1.538 2.971", "Si 0.298 2.695 1.602", "Si 0.781 -0.401 3.797", "Si 0.099 -1.771 2.015", "Si 1.994 -2.363 0.764", "F -2.193 0.674 -4.132", "F -0.897 -1.155 -4.567", "O -4.424 2.115 -0.551", "O -0.602 -2.632 -2.407", "O -3.842 -0.055 -2.131", "H -1.489 -1.944 -1.208", "H -2.584 -0.163 1.517", "H -1.332 2.094 -1.048", "H 2.186 1.994 -1.934", "H 1.144 -0.061 -2.622", "H 4.225 -0.825 -0.890", "H 4.368 2.148 1.185", "H 4.663 0.196 2.563", "H 2.231 2.408 4.109", "H -0.889 3.106 2.403", "H 0.943 3.931 1.078", "H 1.736 -1.148 4.663", "H -0.396 -0.031 4.632", "H -0.550 -3.003 2.554", "H 1.604 -3.262 -0.360", "H 2.956 -3.110 1.622", "H -1.549 -0.222 -4.355", "H -4.190 1.345 -1.128", "H -3.588 2.587 -0.427", "H 0.342 -2.673 -2.192", "H -0.664 -2.074 -3.226", "H -3.273 -0.631 -1.575", "H -3.256 0.231 -2.869"], "saddle 1": ["O 1.765 -0.556 2.215", "Si 1.133 -0.721 0.661", "Si -1.042 -1.508 0.242", "Si -0.880 -2.948 -1.610", "Si -0.026 -1.776 -3.459", "Si -1.491 -0.011 -3.961", "Si -1.669 1.436 -2.119", "Si -2.545 0.192 -0.332", "Si 0.468 2.310 -1.699", "Si 1.926 0.570 -1.128", "Si 2.086 -0.865 -2.982", "F 0.070 1.104 1.190", "F 0.020 2.555 4.703", "O -1.118 0.993 3.370", "O -0.070 -1.379 4.114", "O 2.287 1.841 3.470", "H 1.820 0.355 2.594", "H 1.869 -2.021 0.362", "H -1.579 -2.299 1.393", "H -2.213 -3.504 -1.982", "H 0.006 -4.108 -1.307", "H 0.070 -2.689 -4.638", "H -0.988 0.733 -5.152", "H -2.833 -0.557 -4.315", "H -2.608 2.541 -2.479", "H -2.884 1.073 0.817", "H -3.835 -0.397 -0.807", "H 0.923 2.965 -2.964", "H 0.424 3.377 -0.664", "H 3.289 1.118 -0.843", "H 3.056 -1.966 -2.718", "H 2.569 -0.138 -4.191", "H -0.664 1.058 2.451", "H -0.571 1.786 4.061", "H -0.855 0.093 3.708", "H -0.563 -2.139 3.769", "H 0.659 -1.232 3.463", "H 2.502 2.528 2.821", "H 1.493 2.183 3.947"], "intermediate 1": ["O 1.573 0.188 -2.514", "Si 0.915 -0.413 -1.044", "Si -1.151 -1.541 -0.885", "Si -2.720 -0.326 0.363", "Si -1.835 0.133 2.491", "Si -1.422 -1.909 3.575", "Si 0.139 -3.166 2.352", "Si -0.766 -3.574 0.224", "Si 2.132 -1.932 2.218", "Si 1.740 0.098 1.106", "Si 0.191 1.317 2.377", "F 0.037 3.071 -4.856", "F -0.009 1.216 -1.035", "O 1.860 2.686 -3.372", "O 1.186 3.620 -0.912", "O -1.756 1.868 -3.046", "H 1.777 1.733 -3.077", "H 1.738 -1.717 -1.168", "H -1.728 -1.852 -2.230", "H -3.988 -1.092 0.554", "H -3.085 0.948 -0.316", "H -2.827 0.909 3.295", "H -0.905 -1.657 4.951", "H -2.692 -2.679 3.714", "H 0.388 -4.459 3.057", "H -2.029 -4.349 0.398", "H 0.166 -4.435 -0.559", "H 3.169 -2.733 1.507", "H 2.634 -1.706 3.605", "H 3.030 0.855 1.051", "H 0.672 1.529 3.775", "H -0.049 2.668 1.797", "H 2.205 -0.433 -2.904", "H 0.522 4.323 -0.850", "H 1.676 3.196 -2.541", "H 0.856 2.912 -4.209", "H 0.681 2.779 -0.831", "H -1.198 2.291 -3.728", "H -1.129 1.633 -2.332"], "saddle 2": ["O -1.325 0.025 -1.702", "Si -1.170 -1.410 -0.889", "Si 0.613 -1.531 0.636", "Si 1.974 0.389 0.644", "Si 1.490 2.004 2.281", "Si 1.073 0.936 4.325", "Si -0.849 -0.386 4.083", "Si -0.206 -2.191 2.737", "Si -2.608 0.842 3.121", "Si -2.086 1.728 1.001", "Si -0.417 3.236 1.686", "F -0.803 -2.450 -2.104", "F -0.105 0.684 -5.719", "O 1.750 -1.837 -3.540", "O 1.045 -1.782 -6.215", "O 0.685 0.655 -3.466", "H 0.376 -2.431 -6.483", "H -2.478 -1.879 -0.370", "H 1.453 -2.657 0.120", "H 1.934 1.002 -0.713", "H 3.369 -0.100 0.852", "H 2.714 2.855 2.413", "H 2.229 0.097 4.755", "H 0.865 1.966 5.384", "H -1.235 -0.944 5.416", "H -1.340 -3.133 2.515", "H 0.872 -2.961 3.423", "H -3.012 1.828 4.177", "H -3.759 -0.115 3.052", "H -3.260 2.692 0.916", "H -0.693 4.162 2.834", "H 0.004 4.141 0.568", "H 1.171 -0.214 -3.422", "H 0.214 0.700 -4.719", "H 1.523 -1.947 -4.496", "H 0.565 -0.927 -6.167", "H 1.052 -2.319 -3.066", "H -1.560 0.737 -1.033", "H -0.066 0.537 -2.834"], "intermediate 2": ["O 0.704 -1.761 1.813", "Si 1.336 -2.782 0.697", "Si 1.069 -2.117 -1.535", "Si -1.004 -2.806 -2.415", "Si -2.627 -1.127 -2.616", "Si -1.601 0.691 -3.685", "Si -0.076 1.660 -2.191", "Si 1.676 0.144 -1.809", "Si -1.185 2.153 -0.182", "Si -1.714 0.150 0.930", "Si -3.458 -0.514 -0.506", "F 0.605 -4.238 0.871", "F 0.479 1.145 4.680", "O 3.216 1.660 2.098", "O 1.181 3.265 3.049", "O 2.077 -0.272 3.610", "H -0.088 -1.171 1.528", "H 2.743 -3.025 1.091", "H 2.107 -2.921 -2.251", "H -0.721 -3.369 -3.768", "H -1.511 -3.933 -1.580", "H -3.700 -1.673 -3.504", "H -2.626 1.703 -4.072", "H -0.925 0.250 -4.940", "H 0.535 2.869 -2.823", "H 2.462 0.556 -0.608", "H 2.620 0.194 -2.964", "H -2.306 3.084 -0.538", "H -0.234 3.010 0.598", "H -2.567 0.726 2.049", "H -4.550 0.481 -0.767", "H -4.172 -1.729 0.002", "H 1.167 0.496 4.225", "H 3.049 1.466 1.162", "H 2.520 2.315 2.352", "H 0.812 2.589 3.657", "H 0.530 3.333 2.330", "H 2.581 0.363 3.030", "H 1.595 -0.865 2.979"], "saddle 3": ["O 1.660 -1.045 0.821", "Si 0.915 -1.405 2.211", "Si -1.131 -0.289 2.529", "Si -0.954 1.977 1.909", "Si -1.761 2.545 -0.223", "Si -3.871 1.562 -0.509", "Si -3.624 -0.770 -0.531", "Si -2.974 -1.437 1.621", "Si -2.065 -1.417 -2.162", "Si 0.055 -0.478 -1.756", "Si -0.345 1.831 -1.954", "F 0.600 -3.017 2.256", "F 5.762 -2.296 0.849", "O 3.804 -1.954 -0.533", "O 4.013 0.422 -1.893", "O 2.962 1.361 0.452", "H 4.938 -2.140 0.273", "H 1.839 -1.188 3.356", "H -1.336 -0.300 4.011", "H -1.726 2.769 2.911", "H 0.472 2.392 2.041", "H -1.912 4.032 -0.235", "H -4.469 2.023 -1.795", "H -4.800 1.973 0.584", "H -4.953 -1.402 -0.797", "H -2.686 -2.899 1.650", "H -4.126 -1.207 2.542", "H -2.012 -2.911 -2.140", "H -2.659 -1.058 -3.488", "H 0.814 -0.807 -3.023", "H -0.979 2.280 -3.233", "H 0.925 2.611 -1.838", "H 0.953 -0.864 -0.191", "H 3.932 -1.160 -1.113", "H 3.025 -1.706 0.034", "H 3.601 0.888 -1.123", "H 3.358 0.484 -2.605", "H 2.462 0.537 0.662", "H 2.292 2.061 0.430"], "the products' complex": ["O 1.905 1.731 0.918", "Si 1.823 0.041 1.060", "Si -0.242 -1.007 1.443", "Si -0.296 -3.060 0.309", "Si -0.249 -2.868 -2.029", "Si -2.057 -1.553 -2.729", "Si -1.875 0.571 -1.756", "Si -1.940 0.361 0.582", "Si 0.034 1.650 -2.606", "Si 1.664 0.257 -3.569", "Si 1.756 -1.990 -2.887", "F 1.444 -0.097 -0.667", "F 2.174 0.192 2.776", "O -2.128 0.573 4.650", "O 0.435 1.563 4.417", "O 0.341 3.442 2.381", "H -0.541 3.397 1.980", "H 3.087 -0.710 0.851", "H -0.553 -1.286 2.876", "H 0.853 -3.908 0.741", "H -1.534 -3.815 0.666", "H -0.417 -4.241 -2.596", "H -2.060 -1.435 -4.215", "H -3.342 -2.193 -2.328", "H -3.062 1.381 -2.168", "H -3.284 -0.187 0.931", "H -1.868 1.723 1.185", "H 0.654 2.522 -1.570", "H -0.444 2.582 -3.672", "H 1.453 0.276 -5.048", "H 2.083 -2.802 -4.099", "H 2.880 -2.203 -1.937", "H 1.763 2.033 0.007", "H -1.201 0.909 4.569", "H -2.540 1.150 5.311", "H 0.896 2.839 1.827", "H 0.336 2.314 3.786", "H 1.053 0.968 3.944", "H 2.999 0.879 -3.334"]}, "notes_on_the_results": {"doubts": ["For saddle 2: the surface is so flat that the vibrations don't confirm it as a saddle."]}, "run_times": ["search by a learned potential (OrbMol-v2) plus a model of solvation (39 atoms): 836 s on 32 vCPUs (AMD EPYC).", "convergence of saddles, with the descents to their ends, by B3LYP-D4 in C-PCM water, in PySCF, 4 runs (39 atoms): 2,755 to 6,806 s each on 32 vCPUs (AMD EPYC).", "relaxation of the lowest candidates by B3LYP-D4 in C-PCM water, in PySCF, 5 runs (39 atoms): 202 to 1,573 s each on 32 vCPUs (AMD EPYC, Intel Xeon).", "vibrations by B3LYP-D4 in C-PCM water, in PySCF, 16 runs (27 to 39 atoms): 805 to 1,791 s each on 32 vCPUs (AMD EPYC, Intel Xeon).", "search by a learned potential (OrbMol-v2) plus a model of solvation, 3 runs (12 to 29 atoms): 56 to 333 s each on 16 vCPUs (AMD EPYC).", "relaxation of the lowest candidates by B3LYP-D4 in C-PCM water, in PySCF, 2 runs (27 to 29 atoms): 231 to 587 s each on 16 vCPUs (AMD EPYC).", "relaxation of the lowest candidates by B3LYP-D4 in C-PCM water, in PySCF, 2 runs (2 to 12 atoms): 12 to 105 s each on 4 vCPUs (AMD EPYC).", "vibrations by B3LYP-D4 in C-PCM water, in PySCF, 2 runs (2 to 12 atoms): 7 to 189 s each on 4 vCPUs (AMD EPYC).", "search by a learned potential (OrbMol-v2) plus a model of solvation (2 atoms): 11 s on 4 vCPUs (AMD EPYC).", "def2-TZVPD single points in PySCF, in four functionals in SMD water, and in ωB97M-V also in C-PCM and a vacuum, 7 runs (39 atoms): 904 to 1,326 s each on 16 vCPUs (AMD EPYC, Intel Xeon).", "def2-TZVPD single points in PySCF, in four functionals in SMD water, and in ωB97M-V also in C-PCM and a vacuum, 2 runs (27 to 29 atoms): 688 to 860 s each on 8 vCPUs (AMD EPYC).", "def2-TZVPD single points in PySCF, in four functionals in SMD water, and in ωB97M-V also in C-PCM and a vacuum, 2 runs (2 to 12 atoms): 11 to 116 s each on 4 vCPUs (AMD EPYC, Intel Xeon)."]}